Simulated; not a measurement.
{"material": "Cr(110) on Ti-ended Ti₃AlC₂(0001) (312 MAX structure)", "family": "metal films on conducting carbides and nitrides", "design": {"metal": "Cr(110)", "substrate": "Ti3AlC2(0001):Ti"}, "interface": "Cr(110) on Ti-ended Ti₃AlC₂(0001) (312 MAX structure)", "metal_structure": "bcc", "model": "A clean film on a clean face, at 0 K. It is strained to a common cell with at least six of its atoms to a layer, and never to a smaller one or a multiple of that, even where the two lattices match, so it usually meets the face at many different sites. The work of adhesion is the work to part them, or twice the metal's surface energy if that is less. The contact angle follows from it by the Young–Dupré equation.", "method": "r²SCAN+rVV10 with PAW at 450 eV, in our DFT code. The learned potential PET-MAD searched for the face's reconstruction and the film's placing, and DFT relaxed the lowest that it found, with the ceramic's lower half held and the film's outer layers rigid. There is no dipole correction. Each material's crystal and surface energy, and an insulator's band edges, were calculated once beforehand, and aren't among this design's timed runs.", "check_against_measurements": {"summary": "The work of adhesion was compared with published wetting, mostly read at second hand (Samsonov 1980, Xiao 1996, Nicholas 1998, Frage 2002, and others). Nearly all is of liquid drops, whose works were divided by 0.78, the median ratio of the liquids' measured tensions to the calculated surface energies. Only six pairs on these crystals were scored, too few for a verdict. Changes between Ag, Cu, Co and Ni on TiN were 0.89 J/m² off, against 1.68 for predicting none. The one change of substrate was 2.7 J/m² off, against a single doubtful angle for Co on ZrN, so the least change is supported only for a change of metal. On TiN and TiC, Ag, Cu, Co and Sn came out 0.5 to 1.2 J/m² too high. Pairs that reacted in the laboratory or were disputed were left out, though some are allowed here, such as Co on TiC. The angle was not scored, and the height is unchecked. Those six are all on the rock salt structure. Two that were found later, Cu on Mo₂C and Ag on Ti₂SnC, were missed by 0.1 and 0.2 J/m². The second was calculated to wet fully, so its value is just twice silver's surface energy. The other structures are unchecked, as are films of Sb, Bi and compounds.", "properties": {"work of adhesion": {"bar": "missed, with an error in a change of 1.30 J/m² where at most 0.45 was allowed, on 4 independent changes where 8 were needed", "least_change_taken_as_resolved": "1.5 J/m²"}}}, "known_limit": "The work to part is the strained film's, while the metal's surface energy is the unstrained one. The contact angle, the cap on the work of adhesion and any interface energy therefore mix the two, and may be biased where the strain changes the film's area by over 5%, as it does in this cell. The size of that bias wasn't calculated.", "warnings": ["This face's ending names its highest atoms, or an ionic crystal's highest cation, which needn't make up its whole outer plane.", "This method makes chromium far too magnetic, with 2.4 to 2.8 μB inside test films and a lattice constant of 2.945 Å in our DFT code, and 2.7 μB and 2.950 Å for the crystal in VASP, against a measured 0.62 μB and 2.884 Å (as quoted by Harris-Lee et al. 2021, arXiv:2103.02532). Held nonmagnetic, in cells of other strains, its surface energy was a quarter higher, and its work to part about 0.1 J/m² higher on three oxides and 1.0 higher on one nitride. So its values needn't be real chromium's.", "The pair was screened for reactions by a potential with no spin, which can miss this metal's."], "work_of_adhesion_J_per_m2": 4.22, "work_to_part_J_per_m2": 4.22, "work_to_part_before_sides_relax_J_per_m2": 4.28, "work_to_part_by_PET_MAD_J_per_m2": 4.73, "given_back_as_sides_relax_J_per_m2": {"film": 0.02, "ceramic": 0.03}, "contact_angle_degrees": 70, "metal_surface_energy_J_per_m2": 3.13, "ceramic_surface_energy_mean_of_both_faces_J_per_m2": 2.29, "first_layer_above_highest_ceramic_atom_angstrom": 2.44, "first_layer_to_nearest_ceramic_atom": {"Cr–Ti": {"least_angstrom": 2.59, "mean_angstrom": 2.74, "film_atoms": 12, "film_atoms_near_the_least": 12, "near_means_within_angstrom": 0.35}, "Cr–C": {"least_angstrom": 3.57, "mean_angstrom": 3.69, "film_atoms": 12, "film_atoms_near_the_least": 12, "near_means_within_angstrom": 0.35}, "Cr–Al": {"least_angstrom": 9.41, "mean_angstrom": 9.52, "film_atoms": 12, "film_atoms_near_the_least": 12, "near_means_within_angstrom": 0.35}}, "in_the_top_angstrom_of_a_cell_of_the_bare_face": "1 Ti", "area_angstrom2": 81.3, "film_principal_strains": [0.0618, 0.0403], "angle_as_laid_between_film_shortest_in_plane_bond_and_face_shortest_repeat_degrees": 19.1, "k_mesh": [5, 2, 1], "crystals": ["Ti₃AlC₂ is indexed in P63/mmc, with a = 3.064 Å, c = 18.600 Å, as DFT relaxed it. It started from the Materials Project's entry mp-3747, which PET-MAD relaxed first."], "structure_relaxed_by_PET_MAD": {"cell_angstrom": [[4.596, -2.653, 0.0], [7.66, 13.267, 0.0], [0.0, 0.0, 35.414]], "elements": ["Ti", "Ti", "Ti", "Ti", "Ti", "Ti", "Ti", "Ti", "Ti", "Ti", "C", "C", "C", "C", "C", "C", "C", "C", "C", "C", "Ti", "Ti", "Ti", "Ti", "Ti", "Ti", "Ti", "Ti", "Ti", "Ti", "C", "C", "C", "C", "C", "C", "C", "C", "C", "C", "Ti", "Ti", "Ti", "Ti", "Ti", "Ti", "Ti", "Ti", "Ti", "Ti", "Al", "Al", "Al", "Al", "Al", "Al", "Al", "Al", "Al", "Al", "Ti", "Ti", "Ti", "Ti", "Ti", "Ti", "Ti", "Ti", "Ti", "Ti", "C", "C", "C", "C", "C", "C", "C", "C", "C", "C", "Ti", "Ti", "Ti", "Ti", "Ti", "Ti", "Ti", "Ti", "Ti", "Ti", "C", "C", "C", "C", "C", "C", "C", "C", "C", "C", "Ti", "Ti", "Ti", "Ti", "Ti", "Ti", "Ti", "Ti", "Ti", "Ti", "Al", "Al", "Al", "Al", "Al", "Al", "Al", "Al", "Al", "Al", "Cr", "Cr", "Cr", "Cr", "Cr", "Cr", "Cr", "Cr", "Cr", "Cr", "Cr", "Cr", "Cr", "Cr", "Cr", "Cr", "Cr", "Cr", "Cr", "Cr", "Cr", "Cr", "Cr", "Cr", "Cr", "Cr", "Cr", "Cr", "Cr", "Cr", "Cr", "Cr", "Cr", "Cr", "Cr", "Cr", "Cr", "Cr", "Cr", "Cr", "Cr", "Cr", "Cr", "Cr", "Cr", "Cr", "Cr", "Cr"], "positions_angstrom": [[7.689, 6.137, 21.841], [6.124, 8.828, 21.86], [6.078, 3.54, 21.844], [4.622, 6.238, 21.868], [4.592, 0.868, 21.86], [3.051, 3.61, 21.821], [3.09, -1.722, 21.868], [1.561, 0.83, 21.841], [9.179, 8.917, 21.821], [7.61, 11.501, 21.844], [9.197, 7.095, 20.756], [7.641, 9.737, 20.717], [7.65, 4.41, 20.726], [6.151, 7.072, 20.723], [6.109, 1.777, 20.717], [4.584, 4.45, 20.718], [4.619, -0.888, 20.723], [3.069, 1.788, 20.756], [10.712, 9.757, 20.718], [1.522, -0.897, 20.726], [6.117, 10.62, 19.447], [9.187, 10.629, 19.447], [4.6, 7.969, 19.453], [7.663, 7.961, 19.45], [3.06, 5.322, 19.447], [6.126, 5.312, 19.445], [1.535, 2.654, 19.45], [4.585, 2.66, 19.447], [-0.002, 0.005, 19.445], [3.068, 0.009, 19.453], [7.66, 6.195, 18.139], [6.126, 8.85, 18.141], [6.123, 3.544, 18.134], [4.594, 6.198, 18.138], [4.594, 0.889, 18.141], [3.06, 3.543, 18.134], [3.062, -1.763, 18.138], [1.533, 0.888, 18.139], [9.188, 8.85, 18.134], [7.655, 11.504, 18.134], [9.189, 7.079, 17.059], [7.656, 9.734, 17.058], [7.658, 4.428, 17.058], [6.125, 7.081, 17.061], [6.124, 1.774, 17.058], [4.592, 4.428, 17.056], [4.593, -0.879, 17.061], [3.061, 1.772, 17.059], [10.72, 9.735, 17.056], [1.53, -0.879, 17.058], [6.125, 10.618, 14.768], [9.189, 10.619, 14.768], [4.594, 7.964, 14.769], [7.656, 7.964, 14.769], [3.061, 5.312, 14.768], [6.126, 5.312, 14.769], [1.529, 2.657, 14.769], [4.593, 2.657, 14.768], [-0.002, 0.006, 14.769], [3.062, 0.004, 14.769], [9.192, 7.076, 12.473], [7.66, 9.729, 12.473], [7.66, 4.422, 12.473], [6.128, 7.076, 12.473], [6.128, 1.769, 12.473], [4.596, 4.422, 12.473], [4.596, -0.884, 12.473], [3.064, 1.769, 12.473], [10.724, 9.729, 12.473], [1.532, -0.884, 12.473], [7.66, 6.191, 11.401], [6.128, 8.845, 11.401], [6.128, 3.538, 11.401], [4.596, 6.191, 11.401], [4.596, 0.884, 11.401], [3.064, 3.538, 11.401], [3.064, -1.769, 11.401], [1.532, 0.884, 11.401], [9.192, 8.845, 11.401], [7.66, 11.498, 11.401], [10.724, 7.96, 10.104], [9.192, 10.614, 10.104], [9.192, 5.307, 10.104], [7.66, 7.96, 10.104], [7.66, 2.653, 10.104], [6.128, 5.307, 10.104], [6.128, 0.0, 10.104], [4.596, 2.653, 10.104], [4.596, -2.653, 10.104], [3.064, 0.0, 10.104], [9.192, 7.076, 8.824], [7.66, 9.729, 8.824], [7.66, 4.422, 8.824], [6.128, 7.076, 8.824], [6.128, 1.769, 8.824], [4.596, 4.422, 8.824], [4.596, -0.884, 8.824], [3.064, 1.769, 8.824], [10.724, 9.729, 8.824], [1.532, -0.884, 8.824], [7.66, 6.191, 7.735], [6.128, 8.845, 7.735], [6.128, 3.538, 7.735], [4.596, 6.191, 7.735], [4.596, 0.884, 7.735], [3.064, 3.538, 7.735], [3.064, -1.769, 7.735], [1.532, 0.884, 7.735], [9.192, 8.845, 7.735], [7.66, 11.498, 7.735], [10.723, 7.96, 5.5], [9.192, 10.614, 5.5], [9.192, 5.307, 5.5], [7.66, 7.96, 5.5], [7.66, 2.653, 5.5], [6.128, 5.307, 5.5], [6.128, -0.0, 5.5], [4.596, 2.653, 5.5], [12.255, 10.614, 5.5], [3.064, -0.0, 5.5], [3.194, 2.93, 24.207], [3.312, -0.016, 24.141], [7.526, 3.565, 24.111], [6.986, 9.872, 24.157], [7.114, 6.823, 24.19], [11.362, 10.225, 24.118], [5.454, 1.912, 24.157], [0.986, 1.516, 24.19], [5.234, 4.918, 24.118], [9.322, 8.237, 24.207], [4.844, 7.944, 24.141], [9.058, 11.525, 24.111], [5.328, 3.392, 25.954], [5.536, 0.282, 25.961], [5.03, 6.416, 25.972], [9.153, 9.978, 25.965], [9.394, 6.883, 25.966], [8.875, 13.09, 25.98], [3.266, 1.576, 25.966], [11.158, 11.722, 25.972], [3.025, 4.672, 25.965], [7.068, 8.242, 25.961], [7.343, 5.129, 25.98], [6.86, 11.353, 25.954], [3.13, 3.134, 27.832], [3.385, 0.038, 27.832], [7.47, 3.576, 27.832], [6.96, 9.767, 27.832], [7.215, 6.671, 27.832], [11.3, 10.209, 27.832], [5.428, 1.807, 27.832], [1.087, 1.364, 27.832], [5.173, 4.902, 27.832], [9.258, 8.44, 27.832], [4.917, 7.998, 27.832], [9.002, 11.536, 27.832], [5.3, 3.355, 29.914], [5.556, 0.259, 29.914], [5.045, 6.45, 29.914], [9.13, 9.988, 29.914], [9.385, 6.892, 29.914], [8.875, 13.084, 29.914], [3.258, 1.586, 29.914], [11.173, 11.757, 29.914], [3.002, 4.681, 29.914], [7.088, 8.219, 29.914], [7.343, 5.124, 29.914], [6.832, 11.315, 29.914]]}, "structure_relaxed_by_DFT": {"cell_angstrom": [[4.596, -2.653, 0.0], [7.66, 13.267, 0.0], [0.0, 0.0, 35.414]], "elements": ["Ti", "Ti", "Ti", "Ti", "Ti", "Ti", "Ti", "Ti", "Ti", "Ti", "C", "C", "C", "C", "C", "C", "C", "C", "C", "C", "Ti", "Ti", "Ti", "Ti", "Ti", "Ti", "Ti", "Ti", "Ti", "Ti", "C", "C", "C", "C", "C", "C", "C", "C", "C", "C", "Ti", "Ti", "Ti", "Ti", "Ti", "Ti", "Ti", "Ti", "Ti", "Ti", "Al", "Al", "Al", "Al", "Al", "Al", "Al", "Al", "Al", "Al", "Ti", "Ti", "Ti", "Ti", "Ti", "Ti", "Ti", "Ti", "Ti", "Ti", "C", "C", "C", "C", "C", "C", "C", "C", "C", "C", "Ti", "Ti", "Ti", "Ti", "Ti", "Ti", "Ti", "Ti", "Ti", "Ti", "C", "C", "C", "C", "C", "C", "C", "C", "C", "C", "Ti", "Ti", "Ti", "Ti", "Ti", "Ti", "Ti", "Ti", "Ti", "Ti", "Al", "Al", "Al", "Al", "Al", "Al", "Al", "Al", "Al", "Al", "Cr", "Cr", "Cr", "Cr", "Cr", "Cr", "Cr", "Cr", "Cr", "Cr", "Cr", "Cr", "Cr", "Cr", "Cr", "Cr", "Cr", "Cr", "Cr", "Cr", "Cr", "Cr", "Cr", "Cr", "Cr", "Cr", "Cr", "Cr", "Cr", "Cr", "Cr", "Cr", "Cr", "Cr", "Cr", "Cr", "Cr", "Cr", "Cr", "Cr", "Cr", "Cr", "Cr", "Cr", "Cr", "Cr", "Cr", "Cr"], "positions_angstrom": [[7.701, 6.17, 21.738], [6.132, 8.83, 21.748], [6.122, 3.542, 21.741], [4.627, 6.233, 21.757], [4.6, 0.87, 21.748], [3.075, 3.584, 21.729], [3.095, -1.727, 21.757], [1.573, 0.863, 21.738], [9.203, 8.891, 21.729], [7.654, 11.503, 21.741], [9.211, 7.092, 20.68], [7.662, 9.739, 20.67], [7.671, 4.421, 20.671], [6.159, 7.078, 20.664], [6.13, 1.778, 20.67], [4.611, 4.447, 20.673], [4.627, -0.883, 20.664], [3.083, 1.785, 20.68], [10.739, 9.754, 20.673], [1.543, -0.886, 20.671], [6.137, 10.622, 19.374], [9.206, 10.628, 19.373], [4.612, 7.968, 19.37], [7.677, 7.966, 19.377], [3.078, 5.321, 19.373], [6.143, 5.317, 19.374], [1.549, 2.659, 19.377], [4.605, 2.661, 19.374], [0.016, 0.01, 19.374], [3.08, 0.008, 19.37], [7.677, 6.198, 18.089], [6.14, 8.852, 18.094], [6.139, 3.546, 18.091], [4.609, 6.201, 18.093], [4.608, 0.892, 18.094], [3.076, 3.547, 18.088], [3.077, -1.76, 18.093], [1.549, 0.891, 18.089], [9.204, 8.854, 18.088], [7.671, 11.506, 18.091], [9.205, 7.084, 17.017], [7.671, 9.736, 17.018], [7.671, 4.43, 17.016], [6.142, 7.082, 17.016], [6.139, 1.776, 17.018], [4.609, 4.431, 17.018], [4.61, -0.878, 17.016], [3.077, 1.777, 17.017], [10.736, 9.738, 17.018], [1.543, -0.877, 17.016], [6.136, 10.618, 14.746], [9.198, 10.616, 14.747], [4.603, 7.964, 14.747], [7.667, 7.964, 14.747], [3.07, 5.309, 14.747], [6.134, 5.31, 14.746], [1.539, 2.658, 14.747], [4.604, 2.658, 14.746], [0.006, 0.004, 14.746], [3.071, 0.004, 14.747], [9.192, 7.076, 12.473], [7.66, 9.729, 12.473], [7.66, 4.422, 12.473], [6.128, 7.076, 12.473], [6.128, 1.769, 12.473], [4.596, 4.422, 12.473], [4.596, -0.884, 12.473], [3.064, 1.769, 12.473], [10.724, 9.729, 12.473], [1.532, -0.884, 12.473], [7.66, 6.191, 11.401], [6.128, 8.845, 11.401], [6.128, 3.538, 11.401], [4.596, 6.191, 11.401], [4.596, 0.884, 11.401], [3.064, 3.538, 11.401], [3.064, -1.769, 11.401], [1.532, 0.884, 11.401], [9.192, 8.845, 11.401], [7.66, 11.498, 11.401], [10.724, 7.96, 10.104], [9.192, 10.614, 10.104], [9.192, 5.307, 10.104], [7.66, 7.96, 10.104], [7.66, 2.653, 10.104], [6.128, 5.307, 10.104], [6.128, 0.0, 10.104], [4.596, 2.653, 10.104], [4.596, -2.653, 10.104], [3.064, 0.0, 10.104], [9.192, 7.076, 8.824], [7.66, 9.729, 8.824], [7.66, 4.422, 8.824], [6.128, 7.076, 8.824], [6.128, 1.769, 8.824], [4.596, 4.422, 8.824], [4.596, -0.884, 8.824], [3.064, 1.769, 8.824], [10.724, 9.729, 8.824], [1.532, -0.884, 8.824], [7.66, 6.191, 7.735], [6.128, 8.845, 7.735], [6.128, 3.538, 7.735], [4.596, 6.191, 7.735], [4.596, 0.884, 7.735], [3.064, 3.538, 7.735], [3.064, -1.769, 7.735], [1.532, 0.884, 7.735], [9.192, 8.845, 7.735], [7.66, 11.498, 7.735], [10.723, 7.96, 5.5], [9.192, 10.614, 5.5], [9.192, 5.307, 5.5], [7.66, 7.96, 5.5], [7.66, 2.653, 5.5], [6.128, 5.307, 5.5], [6.128, -0.0, 5.5], [4.596, 2.653, 5.5], [12.255, 10.614, 5.5], [3.064, -0.0, 5.5], [3.106, 3.043, 24.258], [3.302, 0.019, 24.158], [7.468, 3.53, 24.163], [6.967, 9.766, 24.198], [7.112, 6.701, 24.232], [11.278, 10.159, 24.18], [5.435, 1.806, 24.198], [0.984, 1.394, 24.232], [5.15, 4.852, 24.18], [9.234, 8.35, 24.258], [4.834, 7.979, 24.158], [9.0, 11.49, 24.163], [5.276, 3.325, 26.271], [5.515, 0.241, 26.274], [5.001, 6.429, 26.267], [9.109, 9.964, 26.266], [9.345, 6.856, 26.272], [8.832, 13.056, 26.263], [3.218, 1.549, 26.272], [11.129, 11.736, 26.267], [2.981, 4.657, 26.266], [7.047, 8.201, 26.274], [7.3, 5.096, 26.263], [6.808, 11.285, 26.271], [3.097, 3.108, 28.32], [3.352, 0.013, 28.32], [7.438, 3.551, 28.32], [6.927, 9.742, 28.32], [7.182, 6.646, 28.32], [11.267, 10.184, 28.32], [5.395, 1.782, 28.32], [1.054, 1.339, 28.32], [5.14, 4.877, 28.32], [9.225, 8.415, 28.32], [4.884, 7.973, 28.32], [8.97, 11.511, 28.32], [5.267, 3.33, 30.403], [5.522, 0.234, 30.403], [5.012, 6.425, 30.403], [9.097, 9.963, 30.403], [9.352, 6.867, 30.403], [8.842, 13.059, 30.403], [3.225, 1.56, 30.403], [11.14, 11.732, 30.403], [2.969, 4.656, 30.403], [7.054, 8.194, 30.403], [7.31, 5.098, 30.403], [6.799, 11.29, 30.403]]}, "run_times": ["search of a film's placings with PET-MAD (168 atoms): 97 s on 16 vCPUs (AMD EPYC).", "r²SCAN+rVV10 relaxation of a slab in our DFT code (168 atoms): 875 s on 60 vCPUs (AMD EPYC).", "r²SCAN+rVV10 relaxation of a slab in our DFT code, 5 runs (48 to 120 atoms): 123 to 1,807 s each on 16 vCPUs (AMD EPYC, Intel Xeon)."]}